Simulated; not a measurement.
{"formula": "Tl2NpTa3O12", "space_group": "R-3m", "property": "band gap", "method": {"name": "HSE06, without phonons or spin–orbit coupling, but for the values that name the coupling", "program": "dft", "known_error": "In our three tests on gaps that end in an empty f level, HSE06 without spin–orbit coupling lay 0 to 1.1 eV above the measured optical gap."}, "notes": ["HSE06's band edges were sought on its k-mesh, at points where the ground state's bands lie at or near their edges, and where its own levels pointed to a narrower gap. So a place that symmetry doesn't fix is usually taken from those bands, and is only rough.", "The change that spin–orbit coupling makes to the gap is from HSE06 made self-consistent with it.", "Coordinates of k are in the reciprocal axes of the conventional cell."], "values": {"band_gap_eV": 2.47, "gap_type": "direct", "valence_top_at": "near k = (0.11, 0.03, 1.5)", "conduction_bottom_at": "near k = (0.11, 0.03, 1.5)", "least_direct_gap_eV": 2.47, "band_gap_with_spin_orbit_eV": 2.17, "gap_type_with_spin_orbit": "indirect, but nearly direct", "least_direct_gap_with_spin_orbit_eV": 2.19}, "structure": {"cell": {"a": 7.379, "c": 18.807}, "sites": [["Tl", "6c", 0, 0, 0.4054], ["Np", "3a", 0, 0, 0], ["Ta", "9d", 0.5, 0, 0.5], ["O", "18h", 0.1267, 0.8733, 0.1853], ["O", "18h", 0.1266, 0.8734, 0.937]], "relaxed_in": "r²SCAN", "starting_structure": "a calculated one from the Alexandria database"}, "ground_state": {"method": "r²SCAN", "program": "dft", "energy_above_hull_meV_per_atom": 70, "band_gap_eV": 0.9, "band_gap_with_spin_orbit_eV": 0.75, "magnetic_order": "none"}, "notes_on_the_results": {"notes": ["The conduction bands are as low at the zone-boundary point k = (0.5, 0, 0.5), to within 0.01 eV.", "The coupling changes the ground state's gap by at most a third, and on average narrows its direct gaps by under a third of the least one, so the bands are taken not to be inverted by it."]}, "run_times": {"this_property": ["HSE06 single point with band energies, 3 runs (18 atoms): from 91 s (3×3×3 k-mesh, bands at 4 k-points) to 3.5 min (50 k-points, bands at 3 k-points) on 16 vCPUs (Intel Xeon), summing to 6.8 min.", "HSE06+SOC single point with band energies (18 atoms, 50 k-points, bands at 3 k-points): 7.2 min on 32 vCPUs (Intel Xeon).", "Together these used 5.6 vCPU-hours."]}}